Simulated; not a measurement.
{"material": "amorphous Al₆₇Si₂₆B₇ oxynitride with 48% N", "family": "silicate glasses and oxynitrides", "design": {"base": "Al", "second": "Si", "second_percent": 26, "third": "B", "third_percent": 7, "fourth": null, "fourth_percent": 0, "nitrogen": 48}, "nominal_atomic_percent": {"Al": 28.95, "B": 3.02, "N": 27.26, "O": 29.53, "Si": 11.23}, "method": "One cell of this glass, which learned potentials quenched from the melt and DFT then relaxed. One cell's values scatter about the glass's. Springs kept the hot anions from pairing. So fast a quench leaves more disorder than a real glass has, and the composition may really crystallise or unmix. VASP then calculated the cells in r²SCAN+rVV10 at one k-point, without spin. A cell counts as relaxed if no force is over 0.15 eV/Å. A learned potential proposes how the ions follow a strain or a field, and directions in which it slides are pinned. That can leave one cell's modulus a fifth too high. The moduli are Voigt's averages, an upper bound. Neighbours are counted within 1.32 times the cation's usual distance to its three nearest anions, and their means are over the cations. The mean bond length averages each kind of bond's median. The formation energy is from the elements' crystals and molecules, whose runs had their own cutoff and k-meshes, with no correction. The electrons' responses are plain r²SCAN's. The spectrum is of independent electrons on a finer mesh, with the empty bands raised by HSE06's shift. Tauc's line is fitted where α is 30,000 to 200,000 per cm, and no gap is given where it ends well below the cells' lowest transitions. The index is at 633 nm, from ε∞ in a finite field, with that spectrum's dispersion.", "check_against_measurements": {"summary": "Against measurements on dense films and bulk glasses of oxides and oxynitrides, this method's mean error, and its root-mean-square error in a change, were: density 1% low and 5% (45 cases); Young's modulus 18% low and 21% (29 cases); index 1% high and 3% (34 cases); dielectric constant κ 3% low and 37% (76 cases); Tauc gap 13% low and 23% (31 cases, and 1 with no value). Over amorphous materials of all sorts, they were 1% high and 2% for 50 bond lengths, and 1% high and 13% for 53 coordination numbers. No formation energy or thermal conductivity was compared.", "properties": {"density": {"bar": "met", "least_change_taken_as_resolved": "12%"}, "Young's modulus": {"bar": "missed, with an error in a change of 21% (23% among films), against a bar of 11% and 64% for predicting no change", "least_change_taken_as_resolved": "26%"}, "refractive index": {"bar": "missed, with an error in a change of 4.1% among films, against a bar of 3.5% and 19% for predicting no change", "least_change_taken_as_resolved": "7%"}, "dielectric constant κ": {"bar": "missed, with an error in a change of 37% (45% among films), against a bar of 15% and 90% for predicting no change", "least_change_taken_as_resolved": "57%"}, "Tauc gap": {"bar": "missed, with an error in a change of 23%, against a bar of 9% and 39% for predicting no change", "least_change_taken_as_resolved": "26%"}, "mean bond length": {"bar": "missed, with an error in a change of 2.7% among films, against a bar of 2% and 22% for predicting no change", "least_change_taken_as_resolved": "4%"}, "mean coordination number": {"bar": "missed, with an error in a change of 13% (15% among films), against a bar of 10% and 69% for predicting no change", "least_change_taken_as_resolved": "17%"}}}, "caution": "Some of these results are doubtful; see the notes after them.", "atoms_in_the_cell": {"Al": 30, "B": 3, "N": 27, "O": 31, "Si": 11}, "density_g_per_cm3": 2.909, "youngs_modulus_gpa": 156.321, "mean_coordination": 4.045, "mean_bond_length_angstrom": 1.789, "formation_energy_ev_per_atom": -2.166, "bulk_modulus_gpa": 100.547, "shear_modulus_gpa": 62.988, "failures": [], "structure_from_the_learned_potential": {"cubic_cell_side_angstrom": 10.516, "positions_angstrom": {"Al": [[4.343, 2.425, 1.029], [0.559, 2.267, 8.905], [9.523, 2.099, 2.865], [9.856, 4.97, 7.503], [7.753, 10.195, 7.923], [1.64, 1.139, 4.059], [4.858, 8.999, 7.857], [3.448, 9.485, 4.549], [6.813, 5.993, 0.754], [4.529, 5.179, 7.453], [10.394, 1.429, 5.867], [2.515, 8.305, 2.138], [3.132, 2.777, 5.621], [8.439, 7.743, 3.594], [6.248, 0.977, 9.522], [1.25, 7.705, 7.318], [4.914, 1.569, 3.766], [8.69, 7.995, 6.666], [8.124, 5.358, 4.898], [4.557, 6.836, 9.981], [5.1, 0.592, 6.368], [2.412, 9.031, 9.914], [1.34, 6.831, 3.849], [7.52, 6.911, 8.871], [0.152, 8.99, 4.555], [4.501, 10.228, 0.907], [7.985, 0.049, 4.747], [8.263, 2.655, 8.518], [7.395, 2.412, 5.311], [2.077, 4.9, 8.963]], "B": [[6.005, 4.158, 9.265], [5.555, 4.224, 4.996], [0.927, 10.339, 7.914]], "N": [[8.962, 1.671, 4.628], [1.394, 5.328, 4.786], [8.374, 1.922, 1.39], [0.402, 0.986, 7.574], [7.058, 8.349, 2.439], [7.669, 7.145, 5.321], [6.283, 0.905, 4.886], [5.469, 5.367, 5.892], [4.469, 1.457, 9.938], [1.949, 8.607, 3.91], [10.069, 3.863, 3.066], [4.207, 8.621, 9.584], [8.235, 0.884, 9.241], [5.949, 0.013, 7.918], [6.903, 3.088, 9.715], [4.888, 3.756, 8.511], [4.631, 3.245, 4.612], [4.212, 8.984, 2.339], [0.996, 5.792, 7.674], [1.189, 2.658, 5.137], [0.268, 1.297, 10.47], [1.688, 7.884, 0.532], [9.854, 3.508, 8.497], [8.023, 4.698, 1.111], [1.498, 9.209, 8.328], [6.175, 5.685, 9.507], [3.358, 0.85, 4.442]], "O": [[2.593, 2.462, 1.284], [5.242, 6.684, 1.356], [2.286, 3.02, 8.86], [5.732, 3.443, 1.445], [10.262, 6.105, 1.399], [6.967, 4.008, 4.611], [8.36, 5.926, 3.239], [10.424, 8.144, 6.25], [8.891, 9.804, 0.795], [10.217, 7.414, 3.756], [2.644, 7.136, 6.323], [8.641, 6.216, 7.708], [9.556, 4.577, 5.666], [3.048, 4.396, 6.654], [3.531, 5.966, 8.783], [5.185, 7.5, 4.253], [8.992, 9.433, 3.898], [3.816, 1.776, 7.072], [2.518, 10.416, 0.707], [1.721, 5.079, 0.093], [6.302, 10.051, 0.338], [7.499, 2.523, 6.993], [0.697, 1.162, 2.536], [0.652, 0.075, 5.053], [4.179, 9.541, 6.214], [7.578, 7.535, 0.084], [2.208, 6.398, 2.39], [4.863, 1.095, 2.062], [5.661, 7.559, 7.155], [8.031, 8.49, 8.277], [8.382, 9.879, 6.327]], "Si": [[9.11, 0.839, 0.21], [5.966, 6.965, 5.639], [0.324, 4.059, 4.578], [2.034, 5.627, 6.273], [5.434, 7.877, 2.636], [1.303, 6.327, 0.984], [9.279, 5.068, 2.15], [1.544, 1.254, 1.063], [7.29, 3.2, 0.886], [7.478, 9.011, 0.918], [3.883, 2.406, 8.639]]}}, "structure_relaxed_by_dft": {"cubic_cell_side_angstrom": 10.495, "positions_angstrom": {"Al": [[4.319, 2.425, 1.041], [0.556, 2.27, 8.901], [9.503, 2.089, 2.867], [9.824, 4.963, 7.49], [7.737, 10.17, 7.911], [1.644, 1.107, 4.062], [4.858, 8.986, 7.85], [3.473, 9.448, 4.518], [6.803, 5.982, 0.753], [4.515, 5.16, 7.444], [10.374, 1.437, 5.86], [2.507, 8.299, 2.122], [3.121, 2.753, 5.609], [8.429, 7.733, 3.576], [6.244, 1.006, 9.507], [1.258, 7.693, 7.292], [4.909, 1.566, 3.761], [8.679, 7.977, 6.66], [8.11, 5.35, 4.891], [4.539, 6.824, 9.969], [5.089, 0.59, 6.35], [2.412, 9.022, 9.891], [1.353, 6.822, 3.841], [7.455, 6.903, 8.823], [0.159, 8.97, 4.538], [4.497, 10.218, 0.885], [7.978, 0.057, 4.737], [8.241, 2.651, 8.501], [7.374, 2.418, 5.305], [2.072, 4.888, 8.935]], "B": [[5.978, 4.131, 9.257], [5.528, 4.219, 4.98], [0.937, 10.327, 7.883]], "N": [[8.944, 1.681, 4.63], [1.407, 5.31, 4.766], [8.353, 1.905, 1.396], [0.401, 0.997, 7.561], [7.042, 8.335, 2.431], [7.653, 7.148, 5.302], [6.28, 0.904, 4.88], [5.444, 5.363, 5.877], [4.442, 1.429, 9.931], [1.95, 8.598, 3.893], [10.057, 3.854, 3.045], [4.213, 8.619, 9.585], [8.229, 0.88, 9.215], [5.935, 0.027, 7.907], [6.875, 3.047, 9.707], [4.866, 3.732, 8.498], [4.61, 3.237, 4.601], [4.206, 8.979, 2.337], [0.99, 5.787, 7.653], [1.194, 2.646, 5.119], [0.266, 1.294, 10.456], [1.69, 7.865, 0.513], [9.829, 3.506, 8.494], [8.011, 4.681, 1.097], [1.523, 9.2, 8.295], [6.157, 5.652, 9.496], [3.362, 0.836, 4.448]], "O": [[2.574, 2.461, 1.304], [5.227, 6.662, 1.361], [2.274, 3.011, 8.846], [5.706, 3.449, 1.442], [10.234, 6.106, 1.383], [6.948, 4.009, 4.59], [8.342, 5.914, 3.232], [10.404, 8.131, 6.236], [8.888, 9.772, 0.794], [10.202, 7.391, 3.745], [2.652, 7.117, 6.302], [8.594, 6.198, 7.673], [9.547, 4.571, 5.649], [3.035, 4.372, 6.652], [3.527, 5.956, 8.77], [5.178, 7.503, 4.253], [8.982, 9.425, 3.875], [3.793, 1.753, 7.061], [2.508, 10.388, 0.719], [1.714, 5.057, 0.089], [6.3, 10.053, 0.345], [7.46, 2.591, 6.983], [0.685, 1.145, 2.545], [0.641, 0.069, 5.059], [4.209, 9.497, 6.184], [7.527, 7.531, 0.061], [2.212, 6.385, 2.379], [4.852, 1.094, 2.062], [5.686, 7.529, 7.183], [8.036, 8.476, 8.269], [8.359, 9.855, 6.31]], "Si": [[9.093, 0.829, 0.208], [5.959, 6.954, 5.639], [0.336, 4.048, 4.554], [2.033, 5.608, 6.256], [5.419, 7.864, 2.626], [1.302, 6.311, 0.977], [9.262, 5.06, 2.136], [1.533, 1.245, 1.073], [7.269, 3.185, 0.897], [7.464, 8.994, 0.911], [3.865, 2.383, 8.628]]}}, "notes_on_the_results": {"known_limit": "Over the 6 cells of amorphous Al₆₇Si₂₆B₇ oxynitride with 48% N, 2 of the 18 B atoms have only two neighbours. The learned potential's fast quench often leaves such atoms, so boron's coordination here, and the properties that depend on it, needn't be a real glass's."}, "run_times": ["melt and quench on the learned potential PET-MAD-S 1.6 (with VASP's single points, to correct its pressure), 6 runs (97 to 104 atoms): 2,701 to 3,795 s each on 4 vCPUs (Intel Xeon).", "r²SCAN+rVV10 relaxation in VASP, 6 runs (97 to 104 atoms): 222 to 328 s each on 16 vCPUs (AMD EPYC, Intel Xeon).", "r²SCAN response to a field in VASP, 4 runs (97 to 104 atoms): 731 to 1,380 s each on 16 vCPUs (AMD EPYC).", "r²SCAN+rVV10 force constants in VASP, 4 runs (97 to 104 atoms): 549 to 724 s each on 16 vCPUs (AMD EPYC).", "r²SCAN+rVV10 elastic constants in VASP, 6 runs (97 to 104 atoms): 556 to 990 s each on 16 vCPUs (AMD EPYC, Intel Xeon).", "HSE06 levels in VASP, 4 runs (97 to 104 atoms): 88 to 157 s each on 16 vCPUs (AMD EPYC, Intel Xeon).", "r²SCAN optical spectrum in VASP, 4 runs (97 to 104 atoms): 354 to 478 s each on 16 vCPUs (AMD EPYC, Intel Xeon)."]}